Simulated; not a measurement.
{"formula": "Ta2MnB2", "space_group": "Immm", "property": "optical response and colour of a metal", "method": {"name": "r²SCAN", "program": "dft", "known_error": "In our tests on 21 metals, its reflectance near 633 nm missed the measured one by 4 percentage points in the median, but by 19 to 28 in copper, TiN and AuAl₂, and in an earlier test by 38 in VN."}, "notes": ["The spectrum is that of independent particles, without local fields or spin–orbit coupling. The free electrons' damping isn't calculated, but taken as 0.1 eV. The transitions between bands are smeared by 0.1 eV, and their lifetimes, which would smooth peaks and dips, are left out.", "A reflectance is a flat surface's at normal incidence, and the colour is that of its mirror reflection in daylight. They and ε are means over polarisations. The film is free-standing and has that mean ε, and the sunlight is AM1.5G. The sphere is far smaller than the wavelength, and a value for a range is a mean over photon energy.", "These are the figures of the magnetic order that is given, and can change much with that order. The plasma energy and colour can be far off if the moments are false.", "The lowest plasmon is taken as the first energy at which ε₁ rises through zero with an ε₂ under 2, or under 5 if that zero is sharp. The strongest peak of energy loss can lie far higher. Over 8 eV ε₁ often grazes zero, so the plasmon can be many eV wide, and another zero could have counted. Its energy hasn't been tested against measurement.", "The remaining notes are on the crystal's structure and ground state.", "r²SCAN can give a metal moments that are too large, or that the real one lacks, and can choose the wrong order."], "caution": "The crystal's structure or ground state is in some doubt; see the notes after the results.", "structure": {"cell": {"a": 3.274, "b": 4.764, "c": 7.256}, "sites": [["Ta", "4i", 0, 0, 0.2915], ["Mn", "2b", 0, 0.5, 0.5], ["B", "4g", 0, 0.3061, 0]], "relaxed_in": "r²SCAN", "starting_structure": "a guess, made by putting other elements into a known structure and scaling its cell"}, "values": {"unscreened_plasma_energy_of_free_electrons_eV": 3.41, "least_unscreened_plasma_energy_over_polarisations_eV": 2.75, "polarisation_of_plasmon_and_onset": "along b", "lowest_plasmon_eV": 23.31, "interband_onset_eV": null, "reflectance_percent": {"450 nm": 45, "550 nm": 52, "633 nm": 55, "650 nm": 56}, "permittivity_at_633_nm": {"ε1": 0.58, "ε2": 22}, "interband_ε2": {"0.5 eV": 66, "0.75 eV": 49, "1 eV": 39, "1.25 eV": 31, "1.5 eV": 31, "2 eV": 21, "3 eV": 14, "5 eV": 12}, "colour_CIELAB": {"L*": 77, "a*": 2, "b*": 7, "C*": 7}, "sunlight_absorbed_by_an_opaque_piece_percent": 43, "daylight_through_a_10_nm_film_percent": 25, "width_of_hyperbolic_range_eV": 0.0, "absorption_of_a_small_sphere_in_water_um2_per_um3": {"400 to 700 nm": 14, "700 to 1350 nm": 4.5}, "mean_interband_ε2_from_800_to_2500_nm": 41}, "ground_state": {"method": "r²SCAN", "program": "dft", "energy_above_hull_meV_per_atom": 42, "magnetic_order": "antiferromagnetic"}, "notes_on_the_results": {"notes": ["The free electrons' plasma energy is 3.41 eV (3.4 along a, 4.0 along b and 2.7 along c). The plasmon is given for light polarised along b, where the crystal conducts best. That polarisation's ε₁ first rises through zero at 2.02 eV, but with an ε₂ of 17 that is too damped to count as a plasmon. The lowest zero that is sharp, or has little loss, is the plasmon at 23.31 eV.", "For light polarised along b, the ε₂ of the transitions between bands is already over 1 at 0.3 eV, the lowest energy that is looked at, so no onset is given. A clear window, in which it stays under 1 just above the plasmon, is looked for only where the plasmon lies under 5 eV.", "At 633 nm, by axis, ε is 7.8 + 24i along a, −1.0 + 17i along b and −5.0 + 24i along c. Depending on the polarisation, it reflects 53% along a, 52% along b and 61% along c, a contrast of 8 points by the unrounded values.", "The absorption of a small sphere of it in water has no strong, clear peak between 0.5 and 5 eV, but rises to 38 μm² per μm³ by 5 eV. The sphere's plasmon needs ε₁ near −3.5 and a small ε₂.", "From 0.33 eV to 2.38 eV, ε₁ is negative for one polarisation and positive for another, and that is the widest of several such stretches. But to count as hyperbolic it has to be larger in size than ε₂ in both, and no such range is 0.05 eV wide. Within that stretch it comes nearest at 0.84 eV, where ε is −1.7 + 45i along a, −14 + 48i along b and 13 + 51i along c.", "The remaining notes are on the crystal's structure and ground state.", "Another structure of this formula, one built by analogy with a form of Ta₂CrB₂, in space group P4/mbm, lies 32 meV per atom below the crystal.", "Against the structure on which the magnetic orders were first compared, the lowest one's relaxation strains the crystal by up to 1.1%."]}, "run_times": {"this_property": ["r²SCAN single point with independent-particle optics (10 atoms, 800 k-points, 400-point k-mesh for the optics, 117 bands, k·p interpolation between the k-points, spin-polarised): 79 s on 16 vCPUs (Intel Xeon)."]}}